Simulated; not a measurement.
{"formula": "CaAsS3", "space_group": "P2_1/c", "property": "electric field gradients and quadrupole couplings", "method": {"name": "r²SCAN", "program": "dft", "known_error": "In our tests on 74 crystals, 83 quadrupole couplings of various elements lay typically 10% from the measured ones, and within 25% four times in five, though small ones can be far off."}, "notes": ["The gradients are for atoms at rest. Vzz is the tensor's principal value of largest size. A coupling is the size of eQVzz/h, for the isotope's tabulated quadrupole moment Q (Stone, IAEA, INDC(NDS)-0833, 2021). A site's number counts its element's sites in the structure's order.", "The remaining notes are on the crystal's structure and ground state.", "The gap in r²SCAN is typically 20 to 30% too narrow, by our tests."], "caution": "Some of these results are doubtful; see the notes after them.", "values": {"sites": {"Ca": {"Vzz_1e21_V_per_m2": -1.6, "asymmetry": 0.8, "isotope": "43Ca", "quadrupole_coupling_size_MHz": 1.58, "highest_NQR_line_MHz": 0.316}, "As": {"Vzz_1e21_V_per_m2": 0.97, "asymmetry": 0.33, "Vzz_axis": "at 55° to its shortest bond (to S)", "isotope": "75As", "quadrupole_coupling_size_MHz": 7.33, "highest_NQR_line_MHz": 3.73}, "S1": {"Vzz_1e21_V_per_m2": 21.0, "asymmetry": 0.03, "isotope": "33S", "quadrupole_coupling_size_MHz": 35.2, "highest_NQR_line_MHz": 17.6}, "S2": {"Vzz_1e21_V_per_m2": 20.7, "asymmetry": 0.13, "isotope": "33S", "quadrupole_coupling_size_MHz": 34.7, "highest_NQR_line_MHz": 17.4}, "S3": {"Vzz_1e21_V_per_m2": 21.6, "asymmetry": 0.2, "isotope": "33S", "quadrupole_coupling_size_MHz": 36.3, "highest_NQR_line_MHz": 18.3}}}, "structure": {"cell": {"a": 6.731, "b": 7.373, "c": 11.407, "beta": 123.82}, "sites": [["Ca", "4e", 0.2137, 0.1201, 0.2565], ["As", "4e", 0.1474, 0.6151, 0.0712], ["S", "4e", 0.0791, 0.1813, 0.9255], ["S", "4e", 0.2822, 0.7032, 0.9485], ["S", "4e", 0.406, 0.0152, 0.767]], "relaxed_in": "r²SCAN", "starting_structure": "a calculated one from the Alexandria database"}, "ground_state": {"method": "r²SCAN", "program": "dft", "energy_above_hull_meV_per_atom": 53, "magnetic_order": "none"}, "notes_on_the_results": {"notes": ["By Löwdin's projections, As's p orbital along the axis of Vzz holds 0.92 electrons, and the two across it 0.97 each on average. These counts move charge from anions to cations, so they compare only between sites with like neighbours, and to about 0.03 electron. In our tests an imbalance of under 0.2 electron followed the gradient poorly.", "Where the asymmetry is near 1, Vzz's sign and axis say little."]}, "run_times": {"this_property": ["r²SCAN single point with electric field gradients (20 atoms, 90 k-points): 12 s on 16 vCPUs (AMD EPYC).", "r²SCAN single point (20 atoms, 90 k-points): 15 s on 16 vCPUs (AMD EPYC).", "Together these used 7.2 vCPU-minutes."]}}